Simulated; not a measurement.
{"property": "core-level binding energies and their shifts (XPS)", "surface": "Ru(0001), with a full layer of H in fcc hollows", "species": "CF3 (trifluoromethyl radical), after a reaction on the surface. It has become CHF3 (with H from the slab, with no bond to the surface). Within the slab 3 Ru–H bonds opened.", "structure_from": "r²SCAN+rVV10 in our DFT code relaxed it, after a search with a learned potential. That search was for the whole adsorbate and met this product on the way, so other products may lie lower, and the barrier to it wasn't calculated. In that functional it lies at -1.98 eV from the clean slab and the free adsorbate.", "series": ["Core levels of the products of the adsorption of CFx on Ru(0001), with a full layer of H in fcc hollows, changing the number of F", "Core levels of the products of the adsorption of CF3 on Ru(0001), changing how the surface is ended"], "slab": "The slab was cut from the bulk crystal, with 4 atomic layers. The lowest 2 are held at the bulk's places. Here its cell has 64 Ru, 16 H, C and 3 F in all, on 1.01 nm², which makes 0.99 of the added species per nm².", "definition": "A binding energy is the energy that takes one electron out of that atom's core shell, with the other electrons relaxed and the nuclei held, as in the main line of an X-ray photoelectron spectrum (XPS). It counts from the Fermi level. For a shift from a gas, the clean face's work function is added. A shift is this line less the other, so that a positive one is a higher binding energy. Its initial-state part is the change in the depth of the shell's Kohn–Sham level without a hole, and its final-state part is the rest, which is negative where the hole is better screened. Satellites, multiplets and vibrations are left out.", "method": "Plane-wave PAW DFT in VASP 6.6.1, in r²SCAN, RPBE and PBEsol, all on that one structure, with a cutoff of 450 eV, real-space projectors, Gaussian smearing of 0.15 eV, a shifted 3×3 mesh, and the Coulomb kernel cut off across the vacuum. The PAW files are Ru, H, C and F. Each energy is the difference of two self-consistent total energies, with and without the hole (ΔSCF). The hole is spherical and has no spin, and the rest of the core is frozen. The runs have no spin. The electron goes to the Fermi level. Our own classical correction, for a charge and its mirror image with the calculated dipole, takes out the repulsion of the hole's periodic images. Charges are Bader's, from critic2, and count the hole's own. They're only a rough guide to a shift, since a hole makes its atom's basin swell, and the border between two atoms of one element moves easily. So a species' gain of Bader electrons overstates what the hole draws from the slab, most of all where its atom is bonded to the surface. A bond here is a distance within about 0.4 Å of the sum of two covalent radii.", "scale": "The calculation gives only differences, so each functional is made to match one measured line of each element, which no shift depends on: F 1s at 694.31 eV in HF gas (as given by Beach, 1985); C 1s at 290.84 eV in CH4 gas (as given by Wang and Chong, 2025); Ru 3d5/2 at 280 eV from the Fermi level in ruthenium (as given by the X-Ray Data Booklet).", "known_errors": "Our lab check was on faces of metals, clean and with atoms or small molecules. r²SCAN missed 19 measured shifts of the substrate's own top atoms by 0.07 eV on average, or 20% of their mean size (RPBE by 0.06 eV and PBEsol by 0.06 eV), and by 0.1 at most, and had the right sign in 15 of the 15 of 0.2 eV or more. It missed 34 binding energies by 0.20 eV on average, or 0.05% (RPBE by 0.26 eV and PBEsol by 0.27 eV), and by 0.7 at most. In a change of those from one species or surface to another it missed by 0.29 eV, or 23% of the changes' mean size. That met our own marks. It had no case like this one, with such a species on this sort of substrate, so these values' errors may be larger. On the molecules by which we chose the PAW files, r²SCAN's shifts differed on average from those of all-electron PySCF, whose whole core relaxes, by 0.03 eV for F (3%; 8 molecules; 0.01 eV in the final-state part alone), 0.05 eV for C (1%; 10 molecules; 0.03 eV in the final-state part alone) and 0.34 eV for Ru (5%; 3 molecules; 0.07 eV in the final-state part alone). In tests on Al, Cu or Ru, a line moved by 0.02 eV on average and 0.07 at most with the holes twice as far apart, at the same coverage (6 holes, in PBEsol); by 0.01 eV on average and 0.02 at most with a finer k-mesh (6 holes, in PBEsol); by 0.04 eV on average and 0.14 at most with a cutoff of 600 eV and exact projectors (6 holes, in r²SCAN). At the top of a tall species the holes' distance moved one by 0.11 eV. No thicker slab of a metal was tested. No shift of a surface species from a free molecule was checked against measurements, and such a one also has the error of the face's vacuum level. The lines are for this coverage, and include the field of the species in the other cells. In three PBEsol tests outside metals, a quarter of the coverage moved a line by 0.14 to 0.37 eV, or 14 to 27% of the species' change to the vacuum level. A line also depends on its structure: bonds 0.02 Å shorter moved one molecule's Hf 4f by 0.22 eV.", "substrate": {"about": "Its own lines are of a hole in a supercell of 96 atoms of the bulk crystal, at the slab's calculated lattice. The scales' crystals have lattices of their own, so even a pure metal's line can differ a little from the one that sets its scale.", "binding_energy_eV": {"Ru 3d5/2": {"r²SCAN": 279.99, "RPBE": 280.0, "PBEsol": 279.99}}, "clean_face's_work_function_eV": {"r²SCAN": 5.0, "RPBE": 4.84, "PBEsol": 5.03}, "work_function_with_the_species_in_r²SCAN_eV": 5.28}, "lines": [{"line": "F 1s", "atom": "F1", "which_is": "F in CHF3 (which has no bond to the surface), bonded to C", "atoms_like_it_with_itself": 3, "bond_lengths_ang": {"C": [1.34]}, "height_over_the_clean_face's_outermost_heavy_atom_ang": 3.4, "binding_energy_eV": {"r²SCAN": 687.65, "RPBE": 687.59, "PBEsol": 687.52}, "shifts": [{"from": "free HF's F bonded to H", "eV": {"r²SCAN": -1.66, "RPBE": -1.89, "PBEsol": -1.76}, "initial-state_part_in_r²SCAN_eV": 1.26, "final-state_part_in_r²SCAN_eV": -2.92}], "in_r²SCAN": {"bader_charge_without_and_with_the_hole_e": [-0.67, 0.05], "species'_gain_of_bader_electrons_with_the_hole": 0.14, "correction_for_the_hole's_images_already_included_eV": -0.28}}, {"line": "C 1s", "atom": "C2", "which_is": "C in CHF3 (which has no bond to the surface), bonded to H and 3 F", "atoms_like_it_with_itself": 1, "bond_lengths_ang": {"H": [1.09], "F": [1.33, 1.34, 1.34]}, "height_over_the_clean_face's_outermost_heavy_atom_ang": 3.6, "binding_energy_eV": {"r²SCAN": 292.0, "RPBE": 291.71, "PBEsol": 291.63}, "shifts": [{"from": "free CH4's C bonded to 4 H", "eV": {"r²SCAN": 6.16, "RPBE": 5.71, "PBEsol": 5.82}, "initial-state_part_in_r²SCAN_eV": 7.53, "final-state_part_in_r²SCAN_eV": -1.37}], "in_r²SCAN": {"bader_charge_without_and_with_the_hole_e": [1.83, 0.84], "species'_gain_of_bader_electrons_with_the_hole": 0.3, "correction_for_the_hole's_images_already_included_eV": -0.22}}, {"line": "Ru 3d5/2", "atom": "Ru3", "which_is": "surface Ru bonded to 2 H and 9 Ru", "atoms_like_it_with_itself": 3, "bond_lengths_ang": {"H": [1.89, 1.89], "Ru": "2.59 to 2.72"}, "height_over_the_clean_face's_outermost_heavy_atom_ang": 0.0, "binding_energy_eV": {"r²SCAN": 279.75, "RPBE": 279.75, "PBEsol": 279.75}, "shifts": [{"from": "the substrate's own line", "eV": {"r²SCAN": -0.24, "RPBE": -0.24, "PBEsol": -0.25}, "initial-state_part_in_r²SCAN_eV": -0.18, "final-state_part_in_r²SCAN_eV": -0.06}], "in_r²SCAN": {"bader_charge_without_and_with_the_hole_e": [0.13, -0.17], "correction_for_the_hole's_images_already_included_eV": 0.0}}], "agreement_of_the_functionals": {"shifts_whose_sign_they_agree_on": 3, "shifts_whose_sign_they_disagree_on": 0, "their_mean_span": "0.23 eV, or 8% of the shifts' mean size"}, "clean_face's_top_atoms'_binding_energies_in_r²SCAN_eV": ["Ru bonded to 3 H and 9 Ru, 0.0 Å deep: 279.77", "Ru bonded to 12 Ru, 2.1 Å deep: 280.10"], "structure": {"about": "In Å, with z along the outward normal. The atoms with lines are numbered, and the rest of the species and the slab's nearest atoms follow.", "cell_ang": [[10.788, 0.0, 0.0], [-5.394, 9.343, 0.0], [0.0, 0.0, 22.0]], "atoms": ["F1 0.00 0.00 0.00", "C2 0.08 1.32 0.24", "Ru3 -1.38 2.00 -3.41", "H 0.84 1.78 -0.39", "F 0.36 1.49 1.53", "F -1.13 1.86 -0.01", "H -2.73 1.22 -2.36", "H -1.38 3.57 -2.36", "Ru -1.40 0.46 -5.50", "Ru -2.75 2.80 -5.48", "Ru -0.05 2.80 -5.50", "Ru -0.05 -0.29 -3.41", "Ru 1.28 2.01 -3.41", "Ru -0.05 4.33 -3.39", "Ru -2.73 -0.31 -3.39", "H 1.28 3.56 -2.35", "H 2.63 1.23 -2.36", "Ru -2.75 4.35 -3.38", "Ru -4.09 2.02 -3.38", "H 1.31 -1.09 -2.36", "H -1.41 -1.08 -2.36", "H -4.08 3.57 -2.34"]}, "run_times": ["the ground state of a slab in VASP, in PBEsol and then RPBE and then r²SCAN (84 atoms): 1,595 s on 16 vCPUs (AMD EPYC).", "a core hole of a slab in VASP, in PBEsol and then RPBE and then r²SCAN, 3 runs (84 atoms): 1,850 to 2,623 s each on 16 vCPUs (AMD EPYC)."]}